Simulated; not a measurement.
{"formula": "HfZrON2", "space_group": "I4mm", "property": "Seebeck coefficient against doping and temperature", "of": {"carriers": "holes"}, "method": {"name": "Boltzmann equation at a constant relaxation time, on r²SCAN's bands with spin–orbit coupling", "program": "The DFT code and BoltzTraP2 26.3.1", "known_error": "In our only tests with gaps over 1 eV in r²SCAN, on three oxides and TiCoSb, whose gaps reach 2.2 eV, it fell short of all 14 measured coefficients, typically by a third."}, "notes": ["BoltzTraP2 interpolated the bands from 480 k-points that symmetry leaves distinct, and misses further points near the edges by about 1 meV.", "Each mass is that of one parabolic band with as many holes and the same conductivity or Seebeck coefficient.", "While one sign of carrier conducts, the coefficient depends on how the relaxation time changes with energy, and not on its length. The second set of values has scattering in proportion to the density of states, which in doped crystals missed measurements by more, nearly always falling short, and sometimes had the wrong sign.", "Doping only moves the Fermi level in the static crystal's bands, which is crude at 10²¹ per cm³. Phonon drag and polarons are left out, and whether the crystal can be so doped or so heated isn't calculated.", "The remaining notes are on the crystal's structure and ground state.", "The gap in r²SCAN is typically 20 to 30% too narrow, by our tests."], "caution": "Some of these results are doubtful; see the notes after them.", "values": {"net_doping_per_cm3": [1e+18, 1e+19, 1e+20, 1e+21], "seebeck_coefficient_microvolt_per_K": {"300 K": [682, 484, 286, 97], "600 K": [743, 545, 347, 151], "900 K": [778, 580, 382, 185]}, "seebeck_coefficient_with_scattering_by_density_of_states_microvolt_per_K": {"300 K": [666, 468, 273, 90], "600 K": [731, 532, 334, 139], "900 K": [763, 565, 367, 169]}, "seebeck_coefficient_by_axis_microvolt_per_K": {"a": {"300 K": [682, 483, 286, 96], "600 K": [743, 545, 346, 151], "900 K": [778, 580, 381, 184]}, "c": {"300 K": [705, 507, 311, 130], "600 K": [804, 606, 409, 219], "900 K": [858, 659, 461, 263]}}, "conductivity_over_relaxation_time_1e18_per_ohm_m_s": {"300 K": [0.041, 0.41, 4.1, 40], "600 K": [0.039, 0.39, 3.9, 38], "900 K": [0.037, 0.37, 3.7, 36]}, "conductivity_over_relaxation_time_by_axis_1e18_per_ohm_m_s": {"a": {"300 K": [0.061, 0.61, 6.1, 59], "600 K": [0.059, 0.59, 5.8, 57], "900 K": [0.056, 0.56, 5.5, 54]}, "c": {"300 K": [0.00033, 0.0034, 0.034, 0.4], "600 K": [0.00044, 0.0044, 0.045, 0.53], "900 K": [0.00059, 0.0059, 0.06, 0.68]}}, "fermi_level_below_the_valence_band_top_eV": {"300 K": [-0.15, -0.09, -0.02, 0.07], "600 K": [-0.34, -0.22, -0.1, 0.05], "900 K": [-0.54, -0.36, -0.18, 0.02]}, "conductivity_mass_in_electron_masses": {"300 K": [0.69, 0.69, 0.69, 0.71], "600 K": [0.72, 0.72, 0.72, 0.74], "900 K": [0.76, 0.76, 0.76, 0.78]}, "seebeck_mass_in_electron_masses": {"300 K": [4.3, 4.3, 4.2, 3.5], "600 K": [3.5, 3.5, 3.4, 3.1], "900 K": [3.0, 3.0, 3.0, 2.8]}, "highest_power_factor_over_relaxation_time_1e10_W_per_m_K2_s": {"300 K": 46, "600 K": 88, "900 K": 120}, "doping_at_that_power_factor_per_cm3": {"300 K": 4e+20, "600 K": 8e+20, "900 K": 1e+21}, "seebeck_coefficient_at_that_power_factor_microvolt_per_K": {"300 K": 166, "600 K": 170, "900 K": 185}, "gap_of_these_bands_eV": 2.17}, "structure": {"cell": {"a": 4.001, "c": 10.955}, "sites": [["Hf", "2a", 0, 0, 0], ["Zr", "2a", 0, 0, 0.3565], ["O", "2a", 0, 0, 0.1773], ["N", "4b", 0, 0.5, 0.4302]], "relaxed_in": "r²SCAN", "starting_structure": "a calculated one from the Open Quantum Materials Database"}, "ground_state": {"method": "r²SCAN", "program": "dft", "energy_above_hull_meV_per_atom": 50, "magnetic_order": "none"}, "notes_on_the_results": {"notes": ["The bands have a gap of 2.17 eV, against a gap of 2.17 eV without spin–orbit coupling.", "Within 0.3 eV of their top, the valence bands have maxima at a point near k = (0.24, 0.24, 1) (4 valleys) and at Γ (one valley, 0.28 eV lower). Here k is in the reciprocal axes of the conventional cell. Valleys with a barrier of under 15 meV between them count as one.", "The values without an axis are for grains of all orientations side by side. It can conduct under 5% as well along c as it does at best, so the coefficient there is of little use.", "The highest power factor is sought among the dopings of 10¹⁷ to 10²¹ per cm³ that give the coefficient the carriers' own sign, and leave the Fermi level within 0.5 eV of the gap. At 900 K it is still rising at one of those limits.", "The remaining notes are on the crystal's structure and ground state.", "The crystal's relaxation began in space group Cm with 5 atoms in the primitive cell, and ended within 0.03 Å of the higher symmetry of space group I4mm."]}, "run_times": {"this_property": ["r²SCAN+SOC single point with band energies (5 atoms, 128 k-points, bands at 60 k-points): 27 s on 4 vCPUs (Intel Xeon).", "r²SCAN+SOC single point with band energies, 2 runs (5 atoms, 128 k-points): 14 s (bands at 208 k-points) and 19 s (bands at 252 k-points) on 16 vCPUs (AMD EPYC).", "BoltzTraP2, band interpolation and Boltzmann transport (5 atoms, 8 bands, 480 irreducible k-points): 8 s on 4 vCPUs (AMD EPYC).", "BoltzTraP2, band interpolation and search for valleys (5 atoms, 8 bands, 480 irreducible k-points): 5 s on 4 vCPUs (AMD EPYC).", "Together these used 11 vCPU-minutes."]}}